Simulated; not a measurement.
{"fragment": "MoCl5", "formula": "MoCl5", "covered_by": "I*, 7 in the cell, or 5.2 a nm²", "face": "Mo₃Si(110)", "about": "Part of a network of reactions for the thermal atomic layer deposition of Mo3Si on itself. The slab was cut from the crystal at rev-vdW-DF2's lattice (a = 4.891 Å), and is 6.7 Å thick, with its lowest 44% of atoms held and Si outermost. In rev-vdW-DF2 it had the lowest surface energy of 15 endings of 5 low-index faces that aren't polar, each in its smallest cell, at chemical potentials midway between those of the film's equilibria with its two neighbouring solids. In rev-vdW-DF2's tests of this slab with Cl, CO and an adatom, a finer k-mesh than the energies' moved an energy of adsorption by up to 0.008 eV (0.5%), a wider cell (where the site was the same) by 0.005 eV (0.3%), and more held layers by 0.05 eV (3.1%), where the percentages are of those energies' mean size.", "method": "Plane-wave PAW DFT in our DFT code. rev-vdW-DF2 made the structures and vibrations, from starts that learned potentials proposed, and r²SCAN+rVV10, optB88-vdW and RPBE are single points on those structures. optB88-vdW is close kin to rev-vdW-DF2, so their agreement shows little. RPBE has no dispersion, so it binds large fragments too weakly, to the slab and to each other. A star marks what is adsorbed. Energies are electronic, with no zero-point energy unless they say so. PET-MAD ran with D3 dispersion. The slab is Mo48Si24, with its lowest 32 atoms held, in a cell of 1.35 nm² by 27.5 Å, with a dipole correction. Its k-mesh is 2×2 shifted for structures and 3×3 shifted for energies, which are extrapolated from a Gaussian smearing of 0.2 eV. Each energy had a search for lower electronic states. rev-vdW-DF2's also tested for a magnet, and the other methods have spin only where it found one. In a bond or a structure the slab's atoms are marked (s) and the layer's (l), and z is from the slab's highest atom under the layer alone. Atoms count as bonded within 1.22 times the sum of their covalent radii plus 0.1 Å, and hollows of different stacking aren't told apart. Wavenumbers are with the slab held still, so by the reduced mass the stretch of a bond to one of its atoms is too low, by up to about half where that atom is much the lighter. The layer is held still too, so the stretch of a heavy atom's bond to one of its light atoms can be several times too low. The layer's copies are spectators, and whatever the equation names is added to them. Every structure has that same count, which stay whole on the slab but are arranged anew, and its energy is taken against the layer alone, as its own search arranged it, which needn't be the lowest way. What is added can squeeze the spectators into the rest of a small cell, which can cost more than on a wide face at this coverage. Only a metal atom that is added, bare or in a complex, may bond to spectators, and not if one of its ligands is their like. Any other bond to one counts as another species, and so as another step. Whether such a layer would form, or last at a process's temperature, isn't tested here.", "the_layer_alone_in_rev-vdW-DF2": {"copies_by_their_bonds": {"I to 1 Mo and 1 Si": 7}}, "known_errors": ["Against 9 binding energies of H, O and small molecules on Ru, Rh and Ir, derived from measurements, the mean absolute error was 0.33 eV (29% of the mean size) in rev-vdW-DF2, 0.49 (43%) in r²SCAN+rVV10, 0.33 (29%) in optB88-vdW and 0.29 (25%) in RPBE. In rev-vdW-DF2, all of them were too strong. RPBE's error is mostly that of NH₃ and two alkanes, which it binds too weakly or not at all. In rev-vdW-DF2, 7 differences between them of over 0.2 eV (0.61 on average) were 25% off, and 100% had the right sign. So rev-vdW-DF2 missed our pass mark (0.2 eV and 25%, with differences under 50% off and 85% right in sign). Trends between faces are barely tested. No measured case had a halogen, a precursor or a large ligand, or was on Mo or a compound.", "In all 26 whole reactions that were checked against tabulated enthalpies (of metal halides, carbonyls and RuO₄), all four methods put the way from the gaseous precursor to the film too far uphill, by a mean 1.6 to 1.9 eV a molecule (47% to 57% of the mean size). Their spread doesn't show this error, and how it's shared among the steps is unknown.", "That check is of clean faces. Among spectators only two values were checked, water's binding among O on Ru and CO's barrier to burning among O on Rh (with 0.44 of a layer, against the measured 0.5), and the mean absolute error was 0.18 eV (20% of the mean size) in rev-vdW-DF2, 0.33 (37%) in r²SCAN+rVV10, 0.18 (21%) in optB88-vdW and 0.27 (30%) in RPBE. These are too few for a pass.", "A lower arrangement may exist. A fragment that is no step's reactant has seldom had such a start.", "Of 161 random states and tops on covered faces, a search twice as long from another seed found one lower by over 0.1 eV for 29 (18%), by 1.12 eV at most, and only a higher one for 25. It found one for 1 of the 2 that had none.", "In 14 random cases with no spin in the narrower cells, VASP's r²SCAN+rVV10 gave the saddles' heights over their two ends within 0.008 eV of this program's on average (1.0% of their mean size), and 0.04 eV at worst."], "search": "The learned potential PET-MAD relaxed 56 starts, and then 40 changes to the lowest. The starts brought the free molecule down onto the layer or into a hole in it, or took its poses from the clean face, so a lower form may lie behind a barrier. Some were set aside, as two spectators came within bonding distance (13 starts). Another learned potential relaxed the lowest again. DFT relaxed 6 of the proposed structures. The given state is from one that was taken from the path of a step.", "reaction": "MoCl5(g) → MoCl5*", "its_energy_eV": {"covered": {"rev-vdW-DF2": -1.72, "r²SCAN+rVV10": -2.04, "optB88-vdW": -1.86, "RPBE": -0.02, "range": "2.02 eV, 143% of their mean size (0.32 eV without RPBE)", "signs": "too near zero to tell"}, "clean": {"rev-vdW-DF2": -3.71, "r²SCAN+rVV10": -3.9, "optB88-vdW": -3.64, "RPBE": -2.01}}, "rise_from_the_clean_face_eV": {"rev-vdW-DF2": 1.99, "r²SCAN+rVV10": 1.86, "optB88-vdW": 1.78, "RPBE": 2.0, "range": "0.22 eV, 12% of their mean size (0.21 eV without RPBE)", "signs": "agree"}, "entrance": "PET-MAD pressed the molecule through the layer onto the slab and lifted it off in several ways, and DFT relaxed only the highest point of the lowest one or two, with the height of its centre held and springs that keep its bonds from stretching far, which can raise it. A point whose layer then moved by over 0.8 Å is passed over, so the easiest way in may be lower. It lay 2.2 Å from the slab, and at -0.49 eV against the free molecule in rev-vdW-DF2. So no clear barrier over the gas was seen, but the potential may hide one further in. In rev-vdW-DF2 it takes 1.2 eV/Å to hold it there, so it's on a steep slope, and the top lies elsewhere.", "in_rev-vdW-DF2": {"bonded": "Cl to 1 Si; Cl to 1 Mo; Mo to a spectator's I", "bonded_on_the_clean_face": "Mo to 2 Mo and 2 Si; Cl to 1 Mo (×2); Cl to 1 Si (×2)", "bonds_to_the_slab_Å": {"Cl3–Si(s)": [2.28], "Cl5–Mo(s)": [2.46]}, "own_bonds_Å": {"Mo1–Cl2": 2.29, "Mo1–Cl3": 2.46, "Mo1–Cl4": 2.31, "Mo1–Cl5": 2.48, "Mo1–Cl6": 2.28}, "bader_charge_e": -0.89, "bader_charges_e": {"Mo1": 1.69, "Cl2": -0.45, "Cl3": -0.64, "Cl4": -0.47, "Cl5": -0.56, "Cl6": -0.46}, "work_function_eV": {"the_layer_alone": 4.86, "with_it": 5.66}, "moment_of_the_cell_μB": 1.87, "to_the_nearest_spectators_Å": ["Mo1–I(l) 2.89", "Cl3–I(l) 3.36", "Cl3–I(l) 3.40"], "structure_Å": "Mo1 0.00 0.00 3.82; Cl2 -1.53 1.07 5.14; Cl3 -0.18 1.87 2.23; Cl4 1.84 1.03 4.77; Cl5 1.48 -0.70 1.96; Cl6 0.26 -1.95 4.97; Si(s) -0.48 1.24 0.05; Mo(s) 1.21 -0.70 -0.49; I(l) -2.23 -1.13 2.38; I(l) 1.06 4.99 2.12; I(l) -3.34 3.12 2.11"}, "notes": ["MoCl5* is bound differently on the clean face (Mo to 2 Mo and 2 Si; Cl to 1 Mo (×2); Cl to 1 Si (×2)), so the two faces' values are of unlike states."], "doubts": ["Some of these results are doubtful; see the notes after them."], "notes_on_the_results": {"doubts": ["In rev-vdW-DF2 1 of 6 starts of MoCl5* didn't stay as they were. The lowest of those bonded to a spectator, or changed or pushed off one, 0.61 eV above the given state.", "On PET-MAD 14 of 112 starts of MoCl5* on the clean face broke up, so it may split as it lands. Its state is only the lowest that stayed whole."]}, "run_times": ["a search for a fragment's layers with the learned potential PET-MAD (84 atoms): 1,198 s on 16 vCPUs (AMD EPYC).", "anneals by molecular dynamics, and relaxations with a learned potential, and not DFT (79 atoms): 34 s on one shared H100.", "relaxations with a learned potential, and not DFT, 2 runs (79 to 85 atoms): 1 s each on one shared H100.", "rev-vdW-DF2 relaxation of a slab in our DFT code, 10 runs (79 to 85 atoms): 76 to 2,427 s each on 16 vCPUs (AMD EPYC, Intel Xeon).", "rev-vdW-DF2 single point on a slab in our DFT code, with a search for lower electronic states, 7 runs (79 to 85 atoms): 33 to 627 s each on 16 vCPUs (AMD EPYC).", "a search for a fragment's poses with the learned potential PET-MAD (78 atoms): 893 s on 16 vCPUs (AMD EPYC).", "a search for a fragment's poses among spectators with the learned potential PET-MAD, 2 runs (85 atoms): 656 to 659 s each on 16 vCPUs (AMD EPYC, Intel Xeon).", "r²SCAN+rVV10 single point on a slab in our DFT code, with a search for lower electronic states, 4 runs (79 to 85 atoms): 232 to 545 s each on 16 vCPUs (AMD EPYC).", "optB88-vdW single point on a slab in our DFT code, with a search for lower electronic states, 4 runs (79 to 85 atoms): 75 to 372 s each on 16 vCPUs (AMD EPYC).", "RPBE single point on a slab in our DFT code, with a search for lower electronic states, 4 runs (79 to 85 atoms): 43 to 347 s each on 16 vCPUs (AMD EPYC).", "rev-vdW-DF2 force constants of an adsorbate by finite differences in our DFT code (85 atoms): 1,085 s on 16 vCPUs (AMD EPYC).", "rev-vdW-DF2 relaxation with a molecule's height held in our DFT code, with the learned potential PET-MAD choosing the steps, 2 runs (85 atoms): 203 to 307 s each on 16 vCPUs (AMD EPYC)."]}